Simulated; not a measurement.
{"formula": "NaSn2As2", "space_group": "R-3m", "property": "Bader charges", "method": {"name": "r²SCAN+rVV10, with Bader's analysis of the density", "program": "our DFT code", "known_error": "In our tests on over 100 crystals, our DFT code's and VASP's mean charges of an element differed by 0.01 e in the median, and by about 0.3 e at most, in perchlorates, where our DFT code's match a calculation with all the electrons."}, "notes": ["A Bader charge is not an oxidation state: in a salt it's usually smaller, and in an alloy it also counts how the atoms share the space.", "Our own script averages the atoms' charges, and gives any maximum of the density on a bond between two like atoms of a non-metal or metalloid to those atoms.", "Electrons between the atoms, as in an electride, count as an atom's unless the density has a maximum there.", "The values leave out spin–orbit coupling."], "values": {"mean_charges_e": {"Na": 0.84, "Sn": 0.55, "As": -0.97}, "mean_basin_volumes_Å3": {"Na": 10.0, "Sn": 24.7, "As": 33.9}}, "structure": {"cell": {"a": 4.011, "c": 27.405}, "sites": [["Na", "3a", 0, 0, 0], ["Sn", "6c", 0, 0, 0.211], ["As", "6c", 0, 0, 0.4063]], "relaxed_in": "r²SCAN+rVV10", "starting_structure": "a measured one from the Crystallography Open Database"}, "ground_state": {"method": "r²SCAN+rVV10", "program": "our DFT code", "energy_above_hull_meV_per_atom": 0, "magnetic_order": "none"}, "run_times": {"this_property": ["Our DFT code, r²SCAN+rVV10 single point with Bader charges (5 atoms, 784 k-points): 13 s on 4 vCPUs (AMD EPYC)."]}}